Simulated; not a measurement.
{"formula": "HgBeO2", "space_group": "I-42d", "property": "band gap under pressure", "method": {"name": "r²SCAN, from cells of slightly less and more volume with the shape and atoms relaxed, at 0 K", "program": "dft", "known_error": "In our tests of r²SCAN on nine mostly stiff crystals without moments, the gap's dE/d ln V was on average 1.0 eV from the measured one and its dE/dP 7 meV per GPa, though a soft crystal's error per GPa can be many times that."}, "notes": ["The slopes leave out spin–orbit coupling, which can change them."], "caution": "Some of these results are doubtful; see the notes after them.", "structure": {"cell": {"a": 4.696, "c": 7.843}, "sites": [["Hg", "4a", 0, 0, 0], ["Be", "4b", 0, 0, 0.5], ["O", "8d", 0.3635, 0.25, 0.125]], "relaxed_in": "r²SCAN", "starting_structure": "a calculated one from the Alexandria database"}, "values": {"gap_slope_with_pressure_meV_per_GPa": 7.8, "gap_slope_with_log_volume_eV": -1.15, "least_direct_gap_slope_with_log_volume_eV": -1.45, "hydrostatic_bulk_modulus_GPa": 149}, "ground_state": {"method": "r²SCAN", "program": "dft", "energy_above_hull_meV_per_atom": 148, "band_gap_eV": 0.49, "band_gap_with_spin_orbit_eV": 0.45, "magnetic_order": "none"}, "notes_on_the_results": {"notes": ["With 2% less and more volume (steps of 0.02 in ln V), and the shape and atoms relaxed, the pressure changes by +3.09 and −2.85 GPa, which is a bulk modulus of 149 GPa. Each 1% of volume changes a by 0.20% and c by 0.60%.", "The r²SCAN gap changes by +24 meV when squeezed and by −23 meV when stretched, so dE/d ln V is −1.15 eV and dE/dP is 7.8 meV per GPa.", "The least direct gap changes by +30 meV when squeezed and by −28 meV when stretched, so its dE/d ln V is −1.45 eV and its dE/dP is 9.8 meV per GPa.", "Its elastic constants didn't settle whether the structure is mechanically stable, and these results are for it with its symmetry kept.", "The remaining notes are on the crystal's structure and ground state.", "In r²SCAN, a gap as narrow as this crystal's is often half the real one, or less."]}, "run_times": {"this_property": ["r²SCAN relaxation in a fixed cell, 5 runs (8 atoms, 432 k-points): from 10 s (2 steps) to 14 s (3 steps) on 4 vCPUs (AMD EPYC), summing to 62 s.", "r²SCAN single point with band energies, 3 runs (8 atoms, 245 k-points, bands at 44 k-points): 8 to 10 s each on 4 vCPUs (AMD EPYC), summing to 27 s.", "Together these used 5.9 vCPU-minutes."]}}